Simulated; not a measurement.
{"formula": "AgSb2", "space_group": "P-3m1", "property": "plasma frequency and Fermi velocity", "method": {"name": "r²SCAN+rVV10", "program": "The DFT code and BoltzTraP2 26.3.1", "known_error": "In our tests on 28 metals, its plasma frequencies missed the measured ones by 13% in the median and were mostly too high, most of all in the magnets Fe and FeSn, at 1.7 and 2.6 times the measured."}, "notes": ["BoltzTraP2 interpolated the bands from 724 irreducible k-points. The sums over the Fermi surface are at 300 K, without spin–orbit coupling. The plasma frequency is Drude's, unscreened. All electrons are taken to have one mean free path λ, which isn't calculated. Correlations that make electrons heavier are left out."], "values": {"plasma_frequency_eV": 7.41, "rms_fermi_velocity_1e5_m_per_s": 12.2, "resistivity_times_mean_free_path_1e-16_ohm_m2": 11.4, "lowest_plasma_frequency_eV": 6.99, "highest_plasma_frequency_eV": 7.61, "resistivity_times_mean_free_path_along_best_axis_1e-16_ohm_m2": 10.8, "resistivity_times_mean_free_path_along_worst_axis_1e-16_ohm_m2": 12.8}, "structure": {"cell": {"a": 4.105, "c": 5.175}, "sites": [["Ag", "1a", 0, 0, 0], ["Sb", "2d", "1/3", "2/3", 0.3256]], "relaxed_in": "r²SCAN+rVV10", "starting_structure": "a calculated one from the Alexandria database"}, "ground_state": {"method": "r²SCAN+rVV10", "program": "dft", "energy_above_hull_meV_per_atom": 119, "magnetic_order": "none"}, "notes_on_the_results": {"notes": ["The plasma frequency is 7.61 eV in the ab plane and 6.99 along c, with a root mean square of 7.41. On their own k-mesh, these sums have 0.35 states per eV and atom at the Fermi level.", "The resistivity times λ is 10.8 × 10⁻¹⁶ Ω m² in the ab plane and 12.8 along c, with a harmonic mean of 11.4.", "The remaining notes are on the crystal's structure and ground state.", "Another structure of this formula, one built by analogy with a form of AgP₂, in space group P2_1/c, lies 29 meV per atom below the crystal."]}, "run_times": {"this_property": ["r²SCAN+rVV10 single point with band energies, 4 runs (3 atoms, 800 k-points): from 13 s (bands at 101 k-points) to 16 s (bands at 336 k-points) on 4 vCPUs (Intel Xeon), summing to 58 s.", "r²SCAN+rVV10 single point with band energies (3 atoms, 800 k-points, bands at 724 k-points): 12 s on 16 vCPUs (Intel Xeon).", "BoltzTraP2, band interpolation and Boltzmann transport, 3 runs (3 atoms, 4 bands): from 7 s (336 irreducible k-points) to 10 s (101 irreducible k-points) on 4 vCPUs (AMD EPYC), summing to 25 s.", "Together these used 8.7 vCPU-minutes."]}}